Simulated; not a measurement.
{"material": "amorphous Si₀.₇P₀.₃O₂.₁₅ on monolayer WSe₂", "family": "amorphous insulators on monolayer channels", "design": {"channel": "WSe2", "host": "Si", "guest": "P", "share": 0.3, "nitrogen": 0}, "what": "one cell of amorphous Si₀.₇P₀.₃O₂.₁₅", "formula": "O73P10Si24", "method": "Quenched from the melt with the learned potential PET-MAD, which also gave the vibrations, and relaxed with its cell in r²SCAN (our DFT code). The gap with vibrations is from one snapshot, so its difference from the gap at rest is noisy. A gap is at Γ. It passes over one filled level for every 20 anions, and up to as many empty ones that are spread over fewer than ten atoms. The optical permittivity is from r²SCAN in VASP.", "check_against_measurements": {"summary": "This method failed its check, against 20 barriers for holes by photoemission on MoS₂ and WS₂ of one or more layers. A change of insulator was 1.31 eV off (root mean square), where 0.5 was allowed and predicting no change gives 1.28. The values were 1.0 eV off, and the worst, one each of TiO₂ and ZnO, 2.5 eV. Three changes of channel on silica were 0.95 eV off, against 0.57. Six conduction edges by internal photoemission were from 0.4 eV too low to 1.4 eV too high. These figures are from before hydrogen was tethered to the anions in the melt. The channel's gap, which the barrier for electrons subtracts, is unchecked, as are the density, the permittivity and the bonds.", "properties": {}}, "caveats": ["By our own rule, a cell is partly crystallised if its cations' strongest Bragg peak is over half a perfect crystal's. Glassy ones have 0.15 to 0.4 of it, and some lie between.", "The hybrid's gaps of these glasses can miss those of real films by about 2 eV either way. Silica's is 9.9 eV against a measured 8.9 (Afanas'ev and Stesmans, 2000)."], "quench_ps": 13.8, "partly_crystallised": false, "density_g_cm3": 2.253, "optical_permittivity_zz": 2.146, "gap_ev": {"r2scan": 5.576, "hse06": 6.711, "dielectric_dependent_pbe0": 9.725, "dielectric_dependent_pbe0_with_vibrations": 9.609}, "cations": {"P": {"anions_around": 4.0, "median_bond_angstrom": 1.567}, "Si": {"anions_around": 3.958, "median_bond_angstrom": 1.615}}, "largest_force_left_ev_angstrom": 0.025, "structure_from_learned_potential": {"lattice_angstrom": [[11.683, 0.0, 0.0], [0.0, 11.683, 0.0], [0.0, 0.0, 11.683]], "sites_fractional": [["O", 0.132, 0.7975, 0.9792], ["O", 0.6547, 0.8479, 0.84], ["O", 0.7279, 0.7741, 0.0351], ["O", 0.2994, 0.9829, 0.6913], ["O", 0.8255, 0.6683, 0.2198], ["O", 0.4206, 0.8058, 0.272], ["O", 0.8027, 0.8961, 0.2563], ["O", 0.7084, 0.4701, 0.668], ["Si", 0.2663, 0.6297, 0.6302], ["O", 0.2471, 0.1222, 0.0943], ["Si", 0.4582, 0.6911, 0.0236], ["O", 0.1029, 0.4062, 0.3328], ["O", 0.6504, 0.9778, 0.9966], ["Si", 0.9331, 0.1838, 0.9054], ["Si", 0.1941, 0.0381, 0.7608], ["O", 0.8947, 0.475, 0.3033], ["P", 0.2518, 0.8346, 0.0324], ["O", 0.9458, 0.9036, 0.9312], ["O", 0.5432, 0.4521, 0.5276], ["O", 0.353, 0.5771, 0.54], ["P", 0.5947, 0.4226, 0.6493], ["Si", 0.5107, 0.7009, 0.2733], ["Si", 0.7552, 0.0083, 0.3212], ["O", 0.8482, 0.489, 0.0842], ["O", 0.1224, 0.3933, 0.8248], ["O", 0.0479, 0.1422, 0.9725], ["Si", 0.3088, 0.8849, 0.2755], ["O", 0.6621, 0.1862, 0.0361], ["O", 0.5026, 0.6449, 0.1454], ["O", 0.9741, 0.3262, 0.173], ["P", 0.1625, 0.7659, 0.4483], ["O", 0.2607, 0.5118, 0.9462], ["O", 0.9617, 0.5308, 0.7429], ["O", 0.8716, 0.9252, 0.5648], ["Si", 0.7347, 0.9563, 0.5665], ["O", 0.497, 0.4671, 0.7345], ["P", 0.6471, 0.8464, 0.974], ["O", 0.2363, 0.1223, 0.8622], ["O", 0.021, 0.7354, 0.8142], ["P", 0.9638, 0.1593, 0.41], ["O", 0.3038, 0.9298, 0.9707], ["O", 0.3208, 0.2531, 0.261], ["O", 0.652, 0.2908, 0.2176], ["Si", 0.9442, 0.3954, 0.0544], ["Si", 0.9275, 0.6649, 0.7341], ["P", 0.9875, 0.3777, 0.2984], ["P", 0.046, 0.8477, 0.884], ["O", 0.2266, 0.8547, 0.1634], ["O", 0.4472, 0.902, 0.5249], ["O", 0.8273, 0.0984, 0.9194], ["Si", 0.0727, 0.4542, 0.7088], ["O", 0.0769, 0.1248, 0.3712], ["Si", 0.4716, 0.5992, 0.7805], ["Si", 0.1843, 0.169, 0.9816], ["O", 0.7058, 0.0779, 0.6284], ["O", 0.4781, 0.4012, 0.2371], ["O", 0.8335, 0.754, 0.4226], ["O", 0.6797, 0.8446, 0.6268], ["O", 0.5865, 0.4221, 0.0505], ["O", 0.9015, 0.3081, 0.9589], ["O", 0.5928, 0.2874, 0.6578], ["O", 0.1652, 0.54, 0.6554], ["Si", 0.6919, 0.0976, 0.9376], ["P", 0.5987, 0.4056, 0.1729], ["O", 0.06, 0.463, 0.0145], ["O", 0.9481, 0.7076, 0.6056], ["O", 0.1516, 0.6593, 0.3844], ["O", 0.5699, 0.6769, 0.7212], ["O", 0.4837, 0.6086, 0.9173], ["O", 0.6767, 0.4963, 0.2366], ["P", 0.1704, 0.4268, 0.9459], ["Si", 0.0208, 0.2071, 0.6534], ["O", 0.3462, 0.6484, 0.7424], ["O", 0.0495, 0.8382, 0.4643], ["O", 0.9451, 0.1636, 0.5434], ["O", 0.4815, 0.6019, 0.3647], ["O", 0.205, 0.3072, 0.9947], ["O", 0.3621, 0.4063, 0.4046], ["O", 0.7964, 0.6934, 0.7649], ["Si", 0.6098, 0.1689, 0.1615], ["O", 0.6221, 0.1328, 0.8244], ["O", 0.0501, 0.3417, 0.6305], ["Si", 0.6046, 0.1517, 0.6893], ["O", 0.1195, 0.9261, 0.8022], ["Si", 0.6785, 0.7593, 0.7353], ["O", 0.3217, 0.721, 0.0318], ["O", 0.4814, 0.099, 0.6541], ["O", 0.67, 0.0728, 0.2372], ["O", 0.947, 0.1988, 0.769], ["O", 0.69, 0.9692, 0.4365], ["Si", 0.9231, 0.8058, 0.5133], ["Si", 0.8097, 0.5342, 0.2088], ["Si", 0.4375, 0.5126, 0.4579], ["Si", 0.7721, 0.7676, 0.2983], ["O", 0.4972, 0.2336, 0.3845], ["P", 0.4192, 0.3139, 0.3281], ["O", 0.126, 0.1181, 0.6695], ["O", 0.3378, 0.0193, 0.2709], ["O", 0.2118, 0.7481, 0.5752], ["O", 0.6355, 0.7497, 0.3043], ["O", 0.8614, 0.0891, 0.3617], ["O", 0.9238, 0.285, 0.3751], ["Si", 0.4114, 0.9887, 0.6144], ["O", 0.5185, 0.8157, 0.9988], ["Si", 0.3445, 0.1316, 0.1914], ["O", 0.2391, 0.861, 0.3931], ["O", 0.4745, 0.1461, 0.145]]}, "structure_after_r2scan": {"lattice_angstrom": [[11.498, -0.047, -0.685], [-0.047, 11.722, 0.236], [-0.685, 0.236, 11.813]], "sites_fractional": [["O", 0.1295, 0.8504, 0.9904], ["O", 0.6436, 0.836, 0.8325], ["O", 0.7453, 0.7439, 0.0176], ["O", 0.2892, 0.0449, 0.7005], ["O", 0.8321, 0.6637, 0.2289], ["O", 0.433, 0.7974, 0.3055], ["O", 0.7945, 0.8873, 0.2591], ["O", 0.729, 0.4367, 0.7094], ["Si", 0.2669, 0.6085, 0.6108], ["O", 0.2194, 0.1269, 0.1128], ["Si", 0.4559, 0.6981, 0.0145], ["O", 0.12, 0.3789, 0.3463], ["O", 0.6923, 0.9562, 0.9902], ["Si", 0.9117, 0.2143, 0.8976], ["Si", 0.1811, 0.0671, 0.7701], ["O", 0.9167, 0.468, 0.2934], ["P", 0.2634, 0.8529, 0.0398], ["O", 0.9387, 0.9348, 0.888], ["O", 0.5575, 0.4642, 0.5554], ["O", 0.3401, 0.5528, 0.5199], ["P", 0.6068, 0.4096, 0.6756], ["Si", 0.5088, 0.6886, 0.2779], ["Si", 0.742, 0.9979, 0.3124], ["O", 0.8602, 0.5084, 0.0759], ["O", 0.1357, 0.4049, 0.8266], ["O", 0.0364, 0.1715, 0.9605], ["Si", 0.3184, 0.8747, 0.2852], ["O", 0.6071, 0.1555, 0.0031], ["O", 0.4794, 0.6512, 0.1463], ["O", 0.9926, 0.3382, 0.1583], ["P", 0.1532, 0.7706, 0.4378], ["O", 0.2775, 0.5211, 0.9614], ["O", 0.9728, 0.5493, 0.7528], ["O", 0.8694, 0.9303, 0.5588], ["Si", 0.7286, 0.9556, 0.5548], ["O", 0.5164, 0.4527, 0.7568], ["P", 0.6626, 0.8293, 0.9657], ["O", 0.2285, 0.1344, 0.8826], ["O", 0.0293, 0.7497, 0.8348], ["P", 0.9504, 0.1546, 0.4162], ["O", 0.3277, 0.957, 0.0152], ["O", 0.3386, 0.2373, 0.2785], ["O", 0.654, 0.2756, 0.1817], ["Si", 0.9529, 0.4175, 0.0423], ["Si", 0.9376, 0.6819, 0.7428], ["P", 0.0028, 0.3662, 0.2894], ["P", 0.0459, 0.8742, 0.8757], ["O", 0.2452, 0.8304, 0.168], ["O", 0.4225, 0.8583, 0.6603], ["O", 0.8137, 0.1339, 0.9418], ["Si", 0.0673, 0.4649, 0.7101], ["O", 0.0671, 0.1077, 0.4212], ["Si", 0.4848, 0.588, 0.7824], ["Si", 0.1751, 0.1851, 0.9903], ["O", 0.7045, 0.0782, 0.6079], ["O", 0.4927, 0.3891, 0.2379], ["O", 0.8417, 0.7478, 0.4319], ["O", 0.6732, 0.8476, 0.6192], ["O", 0.5544, 0.4253, 0.0405], ["O", 0.8959, 0.3423, 0.9404], ["O", 0.5849, 0.2762, 0.6634], ["O", 0.156, 0.5317, 0.6366], ["Si", 0.6848, 0.0831, 0.9294], ["P", 0.5962, 0.396, 0.1583], ["O", 0.0711, 0.4793, 0.0049], ["O", 0.9701, 0.7306, 0.6225], ["O", 0.1164, 0.6782, 0.3629], ["O", 0.5797, 0.6591, 0.7161], ["O", 0.4898, 0.6205, 0.9143], ["O", 0.691, 0.4801, 0.2167], ["P", 0.1825, 0.4389, 0.9513], ["Si", 0.9786, 0.2264, 0.6561], ["O", 0.3533, 0.6169, 0.7267], ["O", 0.0528, 0.8519, 0.4658], ["O", 0.9108, 0.1875, 0.534], ["O", 0.4865, 0.5851, 0.3666], ["O", 0.2136, 0.3186, 0.008], ["O", 0.3961, 0.3824, 0.4102], ["O", 0.8042, 0.7059, 0.7582], ["Si", 0.5912, 0.1569, 0.1349], ["O", 0.6225, 0.0911, 0.8007], ["O", 0.0126, 0.3593, 0.6389], ["Si", 0.603, 0.1376, 0.6696], ["O", 0.1276, 0.9389, 0.7963], ["Si", 0.6749, 0.7601, 0.7284], ["O", 0.3191, 0.7439, 0.9975], ["O", 0.4787, 0.0853, 0.6155], ["O", 0.6566, 0.0574, 0.2125], ["O", 0.8992, 0.2131, 0.7599], ["O", 0.6754, 0.9606, 0.4214], ["Si", 0.9316, 0.8171, 0.5181], ["Si", 0.8217, 0.5332, 0.1996], ["Si", 0.4456, 0.5011, 0.4641], ["Si", 0.7777, 0.7562, 0.3029], ["O", 0.5445, 0.2247, 0.385], ["P", 0.4506, 0.2996, 0.3331], ["O", 0.0895, 0.1442, 0.6891], ["O", 0.3479, 0.0084, 0.275], ["O", 0.2173, 0.7324, 0.5583], ["O", 0.642, 0.7267, 0.3033], ["O", 0.8483, 0.0815, 0.3594], ["O", 0.9253, 0.2677, 0.3391], ["Si", 0.3982, 0.9849, 0.659], ["O", 0.5362, 0.8147, 0.0036], ["Si", 0.3385, 0.1254, 0.1987], ["O", 0.2408, 0.8594, 0.3906], ["O", 0.4531, 0.1497, 0.1366]]}, "run_times": ["r²SCAN and HSE06 on the channel in our DFT code, 2 runs (3 to 12 atoms): 24 to 45 s each on 16 vCPUs (AMD EPYC, Intel Xeon).", "melt, quench and vibrations of the glass with PET-MAD, 6 runs (107 atoms): 1,689 to 2,292 s each on 4 vCPUs (AMD EPYC).", "r²SCAN relaxation of the glass in our DFT code, 6 runs (107 atoms): 137 to 376 s each on 16 vCPUs (AMD EPYC).", "levels of the glass in our DFT code, once with HSE06 and twice with dielectric-dependent PBE0, 6 runs (107 atoms): 205 to 397 s each on 16 vCPUs (AMD EPYC, Intel Xeon).", "melt and quench of the film with PET-MAD, 16 runs (138 atoms): 915 to 2,946 s each on 4 vCPUs (AMD EPYC, Intel Xeon).", "relaxation of the sheet on the film with PET-MAD and D3, 16 runs (174 atoms): 350 to 771 s each on 4 vCPUs (AMD EPYC).", "r²SCAN+rVV10 relaxation of the stack in our DFT code, 16 runs (174 atoms): 78 to 376 s each on 16 vCPUs (AMD EPYC, Intel Xeon)."]}